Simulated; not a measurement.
{"material": "amorphous SiO₂/largely crystalline HfO₂ with an oxide layer of 50% Cs and 50% Tl", "family": "dipole layers between amorphous silica and largely crystalline hafnia", "design": {"dopant": "Tl", "codopant": "Cs", "share": 50}, "added_cations_1e14_per_cm2": {"Cs": 3.63, "Tl": 3.63}, "method": "Learned potentials made this structure. NEP89 quenched the two films, and PET-MAD relaxed them, and then, with every mass set to 25 u, melted the middle of the stack at 5000 K, held it at 3200 K for 4.5 ps, cooled it to 1400 K in 9 ps and then to 100 K, and relaxed it. r²SCAN at 500 eV (PAW, Γ point, dipole correction) then relaxed it for up to 12 steps, towards 0.12 eV/Å. Atoms tagged 0 stayed where the potentials put them, and those tagged 2 moved as one body. The undoped stacks' and crystalline oxides' values were calculated beforehand in the DFT code, with the same PAW files. A threshold shift is the vacuum step of a blank, which is the same stack with a layer of HfO₂, less this stack's.", "check_against_measurements": "This method missed its check: for six elements, differences between mean shifts were 0.32 V off, where 0.25 was allowed and predicting no change gives 0.44. That supports a large change's direction, and not its size. The other quantities are unchecked. No measured shift was compared for Cs. No measured shift was compared for Tl.", "limits": "There is no silicon channel, gate metal or fixed charge, and the layer was put at the interface by hand. The potentials have no explicit long-range electrostatics. PET-MAD's energies favour large dipoles more than r²SCAN's do, so it probably exaggerates differences between layers. The slab's free faces can set its gap. The melt's height is fixed by an assumed volume for each oxide, which the added thickness mostly repeats.", "note": "This is one small glass. Its step scatters from glass to glass by 0.6 to 1.2 V, depending on the layer, so only the mean of many is a prediction. A state's shares are as the DFT code divides it among the atoms, and another division would give other shares.", "zero_of_the_shifts": "The blank only adds HfO₂ to HfO₂, which should shift nothing, yet its vacuum step lies 0.26 ± 0.05 V from that of the stack with no layer, for an unknown cause. So the zero of these shifts is unsure by about that much, and those from the blank were mostly more negative than the measured ones.", "threshold_shift_of_all_cells_V": {"mean": -1.722, "standard_error": 0.103, "cells": 122, "mean_from_the_stack_with_no_layer": -1.457}, "r2SCAN": {"vacuum_step_hafnia_less_silica_eV": -1.066, "slab_gap_eV": 3.471, "highest_filled_state_shares": {"O": 0.75, "Si": 0.0, "Hf": 0.03, "Cs": 0.01, "Tl": 0.21}, "lowest_empty_state_shares": {"O": 0.33, "Si": 0.0, "Hf": 0.2, "Cs": 0.07, "Tl": 0.4}, "threshold_shift_V": -0.542, "largest_force_left_eV_per_angstrom": 0.107, "dopants": {"Cs": {"effective_coordination_number": 6.22, "oxygen_bond_angstrom": 3.252, "share_of_its_oxygens_on_Si": 0.55, "share_of_its_oxygens_on_Hf": 0.45}, "Tl": {"effective_coordination_number": 3.54, "oxygen_bond_angstrom": 2.597, "share_of_its_oxygens_on_Si": 0.06, "share_of_its_oxygens_on_Hf": 0.94}}, "Si_O_Si_bridges": 48, "oxygens_on_one_Si": 1, "O_O_bonds": 0}, "structure_from_the_learned_potentials": {"cell_angstrom": [10.5, 10.5, 30.0], "elements": "O O O Si O Si O Si O O O Si Si O Si O Si O O Si O O O Si Si O O O Si Si O Si O Si O Si O Si O Si O O Si O Si O O O O Si O O O O O O O O O O Si O Si O Si O O O O O Si O Hf Hf O Hf O O O O O O Hf O Hf Hf O Hf O Hf O O O O O Hf Hf Hf O O Hf O Hf O O O O Hf Hf O O O Hf O O O Hf O O Hf O O O Hf O O O O O O Hf O Hf O O O Hf O O Hf O O Hf O Cs Cs Cs Tl O Tl Cs Tl O O O Tl", "tags": "111010011010001111101001000000111001010101100100101101010011110010001110222112122122121111221112111212121121212122121122212221212111212212121221111111111111", "positions_angstrom": [[2.69, 5.801, 10.091], [3.897, 1.79, 12.033], [4.422, 0.311, 9.941], [3.048, 6.274, 8.599], [5.856, 6.222, 10.182], [3.704, 4.766, 6.134], [3.866, 1.414, 7.644], [4.265, 0.23, 11.57], [0.49, 9.213, 12.364], [5.513, 8.206, 5.519], [6.633, 5.075, 12.264], [8.765, 9.824, 6.452], [5.03, 0.634, 8.461], [2.208, 0.648, 5.696], [1.896, 8.813, 11.648], [5.535, 10.035, 12.274], [5.679, 7.45, 9.112], [7.256, 0.217, 10.834], [8.752, 1.874, 9.849], [8.962, 6.721, 6.643], [4.335, 6.53, 12.296], [8.94, 5.704, 7.923], [10.147, 10.12, 5.608], [2.987, 5.957, 11.656], [7.987, 1.631, 8.439], [7.657, 6.452, 5.673], [0.04, 3.918, 9.08], [5.44, 9.821, 7.57], [5.764, 9.775, 5.963], [8.961, 4.293, 8.72], [3.064, 9.782, 12.173], [6.796, 9.214, 11.464], [0.954, 1.293, 9.492], [3.611, 1.467, 6.044], [2.461, 5.691, 5.531], [5.853, 6.437, 11.791], [8.666, 0.412, 7.642], [8.19, 1.421, 11.276], [1.766, 6.825, 7.778], [0.847, 10.205, 9.261], [6.324, 6.992, 7.717], [7.872, 4.41, 9.99], [3.668, 3.185, 11.164], [6.371, 1.542, 8.512], [6.106, 6.777, 6.111], [9.37, 0.791, 12.202], [8.414, 3.063, 7.79], [5.112, 5.533, 5.708], [1.853, 9.16, 10.066], [1.471, 6.856, 6.169], [6.31, 8.672, 9.942], [9.943, 9.764, 9.991], [4.819, 0.511, 5.368], [3.078, 4.39, 12.188], [8.879, 8.308, 7.048], [5.199, 3.572, 10.654], [3.632, 4.993, 7.755], [3.628, 3.132, 5.722], [1.972, 7.197, 12.068], [0.405, 3.137, 11.555], [9.676, 9.793, 11.598], [6.504, 7.753, 12.345], [1.202, 9.896, 6.114], [1.726, 8.403, 5.634], [6.744, 3.931, 11.08], [1.096, 9.805, 7.718], [4.09, 7.516, 8.798], [7.354, 10.024, 5.635], [7.371, 2.668, 11.926], [2.582, 3.084, 9.994], [0.907, 2.856, 10.094], [10.402, 6.494, 5.901], [4.154, 9.401, 24.198], [9.41, 9.396, 24.211], [5.3, 0.648, 24.632], [1.031, 9.418, 19.841], [9.613, 8.616, 20.044], [0.374, 2.396, 22.814], [1.751, 7.724, 20.79], [5.626, 5.9, 22.814], [5.296, 4.151, 24.628], [0.266, 9.44, 17.979], [4.15, 5.898, 24.198], [8.156, 2.396, 22.628], [3.308, 0.871, 17.899], [1.491, 0.648, 23.096], [5.329, 2.347, 19.976], [6.718, 10.046, 16.837], [6.857, 4.383, 20.969], [10.302, 5.245, 17.827], [0.377, 9.398, 22.815], [8.151, 5.9, 22.627], [9.203, 3.709, 20.605], [8.419, 8.859, 11.906], [1.55, 3.95, 20.994], [1.486, 7.647, 23.092], [1.96, 5.781, 20.104], [0.254, 2.473, 20.139], [8.403, 8.864, 16.213], [2.86, 0.653, 24.571], [7.378, 2.477, 20.311], [0.053, 7.643, 24.626], [8.465, 5.652, 20.533], [5.296, 7.649, 24.629], [2.821, 9.712, 18.905], [9.039, 1.417, 19.422], [8.114, 0.649, 24.589], [9.208, 8.144, 17.834], [4.151, 2.398, 24.2], [0.976, 0.638, 20.885], [2.899, 5.895, 22.609], [0.203, 3.123, 18.296], [1.487, 4.146, 23.093], [2.905, 9.409, 22.611], [3.842, 4.92, 20.073], [5.631, 9.401, 22.819], [3.689, 3.051, 20.629], [7.996, 1.104, 16.289], [2.856, 4.15, 24.567], [9.408, 2.394, 24.21], [0.371, 5.895, 22.81], [9.294, 4.074, 16.466], [8.111, 7.649, 24.584], [6.742, 4.149, 23.11], [0.053, 4.145, 24.628], [1.82, 5.591, 18.173], [2.904, 2.396, 22.61], [7.331, 3.204, 18.408], [2.857, 7.65, 24.561], [10.344, 6.897, 16.788], [7.85, 9.321, 20.504], [2.279, 0.972, 16.338], [9.405, 5.894, 24.209], [8.379, 6.238, 18.561], [8.11, 4.148, 24.584], [8.16, 9.406, 22.628], [8.846, 2.434, 17.491], [0.057, 0.645, 24.631], [7.141, 7.537, 20.988], [6.746, 0.65, 23.113], [5.668, 8.79, 15.846], [5.63, 2.398, 22.82], [6.741, 7.649, 23.11], [10.417, 5.801, 19.88], [2.848, 7.827, 16.227], [5.894, 2.621, 14.732], [1.089, 2.983, 14.308], [5.676, 5.079, 18.278], [7.335, 9.2, 18.578], [4.372, 8.45, 20.431], [9.648, 5.969, 11.97], [7.038, 7.092, 15.101], [5.186, 0.777, 17.313], [6.952, 0.564, 21.03], [2.571, 2.184, 19.279], [0.089, 10.281, 15.555]]}, "structure_after_r2SCAN": {"cell_angstrom": [10.5, 10.5, 30.0], "elements": "O O O Si O Si O Si O O O Si Si O Si O Si O O Si O O O Si Si O O O Si Si O Si O Si O Si O Si O Si O O Si O Si O O O O Si O O O O O O O O O O Si O Si O Si O O O O O Si O Hf Hf O Hf O O O O O O Hf O Hf Hf O Hf O Hf O O O O O Hf Hf Hf O O Hf O Hf O O O O Hf Hf O O O Hf O O O Hf O O Hf O O O Hf O O O O O O Hf O Hf O O O Hf O O Hf O O Hf O Cs Cs Cs Tl O Tl Cs Tl O O O Tl", "tags": "111010011010001111101001000000111001010101100100101101010011110010001110222112122122121111221112111212121121212122121122212221212111212212121221111111111111", "positions_angstrom": [[2.702, 5.772, 10.08], [3.845, 1.733, 12.003], [4.417, 0.275, 9.925], [3.048, 6.274, 8.599], [5.828, 6.196, 10.172], [3.704, 4.766, 6.134], [3.866, 1.414, 7.644], [4.247, 0.178, 11.547], [0.482, 9.17, 12.332], [5.513, 8.206, 5.519], [6.642, 5.054, 12.242], [8.765, 9.824, 6.452], [5.03, 0.634, 8.461], [2.208, 0.648, 5.696], [1.877, 8.737, 11.619], [5.523, 10.029, 12.283], [5.676, 7.432, 9.117], [7.255, 0.183, 10.862], [8.748, 1.841, 9.85], [8.962, 6.721, 6.643], [4.32, 6.443, 12.296], [8.94, 5.704, 7.923], [10.147, 10.12, 5.608], [2.963, 5.894, 11.65], [7.987, 1.631, 8.439], [7.657, 6.452, 5.673], [0.04, 3.918, 9.08], [5.44, 9.821, 7.57], [5.764, 9.775, 5.963], [8.961, 4.293, 8.72], [3.054, 9.713, 12.134], [6.789, 9.17, 11.478], [0.945, 1.265, 9.492], [3.611, 1.467, 6.044], [2.461, 5.691, 5.531], [5.842, 6.405, 11.78], [8.666, 0.412, 7.642], [8.2, 1.385, 11.28], [1.766, 6.825, 7.778], [0.833, 10.176, 9.262], [6.324, 6.992, 7.717], [7.868, 4.384, 9.982], [3.654, 3.146, 11.145], [6.371, 1.542, 8.512], [6.106, 6.777, 6.111], [9.373, 0.722, 12.195], [8.414, 3.063, 7.79], [5.112, 5.533, 5.708], [1.829, 9.106, 10.044], [1.471, 6.856, 6.169], [6.304, 8.651, 9.949], [9.922, 9.731, 9.966], [4.819, 0.511, 5.368], [3.037, 4.325, 12.176], [8.879, 8.308, 7.048], [5.199, 3.524, 10.68], [3.632, 4.993, 7.755], [3.628, 3.132, 5.722], [1.946, 7.132, 12.068], [0.404, 3.068, 11.548], [9.651, 9.716, 11.567], [6.443, 7.733, 12.362], [1.202, 9.896, 6.114], [1.726, 8.403, 5.634], [6.758, 3.903, 11.075], [1.096, 9.805, 7.718], [4.09, 7.516, 8.798], [7.354, 10.024, 5.635], [7.399, 2.646, 11.93], [2.574, 3.055, 9.968], [0.895, 2.84, 10.074], [10.402, 6.494, 5.901], [4.008, 8.721, 23.913], [9.265, 8.716, 23.925], [5.155, -0.032, 24.347], [0.888, 8.741, 19.538], [9.466, 7.942, 19.758], [0.229, 1.716, 22.529], [1.601, 7.054, 20.497], [5.481, 5.22, 22.528], [5.151, 3.471, 24.342], [0.13, 8.705, 17.674], [4.004, 5.218, 23.913], [8.011, 1.716, 22.342], [3.252, 0.236, 17.703], [1.346, -0.032, 22.811], [5.167, 1.706, 19.646], [6.559, 9.398, 16.599], [6.705, 3.709, 20.664], [10.156, 4.581, 17.52], [0.232, 8.718, 22.53], [8.006, 5.22, 22.342], [9.054, 3.029, 20.325], [8.401, 8.79, 11.905], [1.402, 3.285, 20.716], [1.341, 6.967, 22.807], [1.792, 5.114, 19.811], [0.126, 1.8, 19.858], [8.176, 8.14, 15.918], [2.715, -0.027, 24.286], [7.245, 1.799, 19.999], [-0.092, 6.962, 24.34], [8.311, 4.978, 20.251], [5.151, 6.968, 24.344], [2.706, 9.063, 18.668], [8.921, 0.748, 19.113], [7.969, -0.032, 24.304], [9.042, 7.454, 17.543], [4.006, 1.718, 23.915], [0.811, -0.053, 20.597], [2.754, 5.214, 22.324], [0.07, 2.493, 18.026], [1.342, 3.466, 22.808], [2.76, 8.729, 22.326], [3.673, 4.254, 19.792], [5.486, 8.721, 22.534], [3.544, 2.388, 20.371], [7.922, 0.404, 16.014], [2.711, 3.469, 24.282], [9.263, 1.714, 23.925], [0.226, 5.215, 22.525], [9.211, 3.388, 16.12], [7.966, 6.969, 24.299], [6.596, 3.469, 22.824], [-0.092, 3.465, 24.343], [1.657, 4.975, 17.876], [2.758, 1.716, 22.324], [7.233, 2.543, 18.097], [2.712, 6.97, 24.276], [10.134, 6.213, 16.426], [7.71, 8.639, 20.231], [2.204, 0.286, 16.18], [9.26, 5.214, 23.924], [8.245, 5.565, 18.26], [7.965, 3.467, 24.298], [8.015, 8.726, 22.343], [8.749, 1.773, 17.195], [-0.088, -0.035, 24.346], [7.007, 6.846, 20.695], [6.6, -0.031, 22.828], [5.357, 8.153, 15.774], [5.485, 1.718, 22.535], [6.596, 6.969, 22.825], [10.263, 5.121, 19.592], [2.538, 7.389, 15.93], [5.797, 2.094, 14.645], [1.249, 2.129, 14.089], [5.481, 4.364, 18.084], [7.19, 8.544, 18.308], [4.212, 7.735, 20.169], [9.674, 5.458, 13.055], [6.567, 6.374, 15.124], [5.133, 0.221, 17.064], [6.814, -0.103, 20.734], [2.398, 1.517, 19.054], [-0.341, 9.638, 15.267]]}, "run_times": ["melt and quench of 2 cells with the learned potential PET-MAD, 64 runs (156 atoms): 1,880 to 4,487 s each on 4 vCPUs (AMD EPYC, Intel Xeon).", "r²SCAN relaxation, 124 runs (156 atoms): 123 to 1,184 s each on 16 vCPUs (AMD EPYC, Intel Xeon).", "HSE06 single point, 4 runs (156 atoms): 455 to 1,571 s each on 16 vCPUs (AMD EPYC, Intel Xeon)."]}